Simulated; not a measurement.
{"formula": "Na2MgPdH6", "space_group": "P4/mmm", "property": "plasma frequency and Fermi velocity", "method": {"name": "r²SCAN", "program": "The DFT code and BoltzTraP2 26.3.1", "known_error": "In our tests on 28 metals, its plasma frequencies missed the measured ones by 13% in the median and were mostly too high, most of all in the magnets Fe and FeSn, at 1.7 and 2.6 times the measured."}, "notes": ["BoltzTraP2 interpolated the bands from 476 irreducible k-points. The sums over the Fermi surface are at 300 K, without spin–orbit coupling. The plasma frequency is Drude's, unscreened. All electrons are taken to have one mean free path λ, which isn't calculated. Correlations that make electrons heavier are left out."], "structure": {"cell": {"a": 3.743, "c": 7.29}, "sites": [["Na", "2g", 0, 0, 0.273], ["Mg", "1c", 0.5, 0.5, 0], ["Pd", "1d", 0.5, 0.5, 0.5], ["H", "2e", 0, 0.5, 0.5], ["H", "2f", 0, 0.5, 0], ["H", "2h", 0.5, 0.5, 0.2698]], "relaxed_in": "r²SCAN", "starting_structure": "a calculated one from the Alexandria database"}, "values": {"plasma_frequency_eV": 4.22, "rms_fermi_velocity_1e5_m_per_s": 9.65, "resistivity_times_mean_free_path_1e-16_ohm_m2": 27.4, "lowest_plasma_frequency_eV": 0.76, "highest_plasma_frequency_eV": 5.15, "resistivity_times_mean_free_path_along_best_axis_1e-16_ohm_m2": 18.5, "resistivity_times_mean_free_path_along_worst_axis_1e-16_ohm_m2": 670}, "ground_state": {"method": "r²SCAN", "program": "dft", "energy_above_hull_meV_per_atom": 32, "magnetic_order": "none"}, "notes_on_the_results": {"notes": ["The plasma frequency is 5.15 eV in the ab plane and 0.76 along c, with a root mean square of 4.22. On their own k-mesh, these sums have 0.075 states per eV and atom at the Fermi level.", "The resistivity times λ is 18.5 × 10⁻¹⁶ Ω m² in the ab plane and 670 along c, with a harmonic mean of 27.4."]}, "run_times": {"this_property": ["r²SCAN single point with band energies (10 atoms, 432 k-points, bands at 90 k-points): 11 s on 4 vCPUs (Intel Xeon).", "r²SCAN single point with band energies, 4 runs (10 atoms, 432 k-points): from 4 s (bands at 320 k-points) to 6 s (bands at 476 k-points) on 16 vCPUs, summing to 20 s.", "BoltzTraP2, band interpolation and Boltzmann transport, 3 runs (10 atoms, 2 bands): from 5 s (195 irreducible k-points) to 11 s (476 irreducible k-points) on 4 vCPUs (AMD EPYC), summing to 22 s.", "Together these used 7.5 vCPU-minutes."]}}